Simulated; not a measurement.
{"formula": "Au2ZrGa", "space_group": "I4/mmm", "property": "Mössbauer parameters", "of": {"nucleus": "197Au"}, "method": {"name": "r²SCAN", "program": "dft", "known_error": "Those of linear gold(I) were 11 to 38% too small, and those of square-planar gold(III) up to 1.9 mm/s off, most of all where the measured one is near zero."}, "notes": ["Spin–orbit coupling is left out, which can move the gradients at and beside Au. In our tests it moved some heavy elements' by next to nothing, and Bi's in Bi₂Se₃ by over half.", "The line was fitted to shifts from −1.47 to +2.45 mm/s, so one outside that range may be further off."], "values": {"sites": {"Au": {"isomer_shift_mm_per_s": null, "quadrupole_splitting_mm_per_s": -0.13, "Vzz_1e21_V_per_m2": -1.27, "asymmetry": 0, "Vzz_axis": "along c"}}}, "structure": {"cell": {"a": 4.3, "c": 7.859}, "sites": [["Au", "4d", 0, 0.5, 0.25], ["Zr", "2a", 0, 0, 0], ["Ga", "2b", 0, 0, 0.5]], "relaxed_in": "r²SCAN", "starting_structure": "a calculated one from the Alexandria database"}, "ground_state": {"method": "r²SCAN", "program": "dft", "energy_above_hull_meV_per_atom": 90, "magnetic_order": "none"}, "notes_on_the_results": {"notes": ["The parameters are for atoms at rest. Velocities are for the γ ray of 77.3 keV. The splitting has the sign of eQVzz, for the ground level's tabulated quadrupole moment Q of +547 mb (Stone, IAEA, INDC(NDS)-0833, 2021).", "At Au the isomer shift comes out as +4.29 mm/s.", "At Au, a coarser mesh of k-points changes the quadrupole splitting by 0.01 mm/s.", "By Löwdin's projections in the DFT code, Au's d orbitals hold 9.58 electrons, and dxy + dx²−y² − (dxz + dyz)/2 − dz² is +0.06, with z along the axis of Vzz. These counts move charge from anions to cations, so they compare only between sites with like neighbours, and to about 0.03 electron. A positive imbalance makes Vzz more positive, but uneven p orbitals, which aren't counted, often outweigh it.", "The isomer shift is against a source in Pt, from the density at the nucleus by a straight line that is fitted to the measured shifts of 12 sites. It misses those by nearly a fifth of their range, so the shift isn't given as a value."]}, "run_times": {"this_property": ["r²SCAN single point with electric field gradients (4 atoms, 16,000 k-points): 4.0 min on 4 vCPUs (Intel Xeon).", "r²SCAN single point with electric field gradients on a coarser k-mesh as a check (4 atoms, 5,488 k-points): 59 s on 4 vCPUs (Intel Xeon).", "r²SCAN single point (4 atoms, 3,456 k-points): 30 s on 4 vCPUs (Intel Xeon).", "Together these used 22 vCPU-minutes."]}}